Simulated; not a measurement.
{"formula": "CrCuGa2", "space_group": "P4/mmm", "property": "magnetic ground state among collinear orders", "method": {"name": "r²SCAN", "program": "dft", "known_error": "On metals of V to Ni other than oxides and halides in our tests, it told rightly whether a magnet has a net moment or is an antiferromagnet in 82 of 96, made strong magnets' net moments 14% too large on average, and gave moments to 13 of 22 that have no magnetic order. Its competing phases and elements may have used any of our builds. Put on one zero, their energies agreed within 0.13 meV per atom in nine of ten, but about one magnetic run in fifty ended in another state."}, "notes": ["The moments are spins alone, and a site's is that within a sphere whose radius is about 0.4 of its atom's shortest bond.", "r²SCAN puts the magnetic metals Cr, Fe and Co too low in energy beside many of their compounds, so one that has been made can seem unstable, most of all where that element is among its competing phases.", "Plain r²SCAN's moments in the antiferromagnetic metals that we tested were about right where the measured ones are large, but 1 to 2 μB too high where those are about 2 μB or less. Plain r²SCAN also gives moments, small or large, to many metals that have no magnetic order."], "caution": "Some of these results are doubtful; see the notes after them.", "structure": {"cell": {"a": 3.859, "c": 3.699}, "sites": [["Cr", "1a", 0, 0, 0], ["Cu", "1c", 0.5, 0.5, 0], ["Ga", "2e", 0, 0.5, 0.5]], "relaxed_in": "r²SCAN", "starting_structure": "a calculated one from the Alexandria database"}, "values": {"magnetic_order": "antiferromagnetic", "kind_of_order_is_decided_in_this_method": true, "net_moment_μB_per_formula_unit": 0.0, "site_moments_μB": {"Cr": [3.04, -3.04]}, "list_of_orders": [{"order": "the ground state's order (spins opposed in all of the Cr–Cr pairs at 3.68 Å and half at 3.87 Å)", "energy_meV_per_magnetic_atom": -93}, {"order": "spins opposed in none of the Cr–Cr pairs at 3.68 Å and all at 3.87 Å", "energy_meV_per_magnetic_atom": -79}, {"order": "spins opposed in all of the Cr–Cr pairs at 3.68 Å and none at 3.87 Å", "energy_meV_per_magnetic_atom": -51}, {"order": "spins opposed in none of the Cr–Cr pairs at 3.68 Å and half at 3.87 Å", "energy_meV_per_magnetic_atom": -32}, {"order": "parallel spins", "energy_meV_per_magnetic_atom": 0}]}, "ground_state": {"method": "r²SCAN", "program": "dft", "energy_above_hull_meV_per_atom": 49}, "notes_on_the_results": {"notes": ["By their coarse meshes of k-points, the list's energies can be several meV off.", "Spins are opposed in all of the Cr–Cr pairs at 3.70 Å and in half at 3.86 Å. The spins form alternating (101) layers, 2.7 Å apart.", "This is the lowest state found from seven collinear starts. The list's distances and energies, per Cr, are from rougher runs with fewer k-points, on the structure relaxed from parallel spins. With the two compared states relaxed and with the full k-points, this state lies 97 meV per Cr below parallel spins. The list leaves out further states, from +226 up.", "In its magnetic order, a distortion strains the crystal by up to 0.3%, which is averaged out in the structure that is given."]}}